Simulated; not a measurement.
{"formula": "La4Ag3In2", "space_group": "C2/m", "property": "magnetic ground state among collinear orders", "method": {"name": "r²SCAN", "program": "dft", "known_error": "On metals with no moment on V to Ni or in an f shell in our tests, it told rightly whether a magnet has a net moment or is an antiferromagnet in 4 of 7, gave moments to 7 of 18 that have no magnetic order, and made weak magnets' moments several times too large. Its competing phases and elements may have used any of our builds. Put on one zero, their energies agreed within 0.13 meV per atom in nine of ten, but about one magnetic run in fifty ended in another state."}, "notes": ["The moments are spins alone, and a site's is that within a sphere whose radius is about 0.4 of its atom's shortest bond.", "A label such as La1 counts that element's sites, in the structure's order.", "The polarisation is averaged over about 0.1 eV."], "caution": "Some of these results are doubtful; see the notes after them.", "values": {"magnetic_order": "ferromagnetic", "kind_of_order_is_decided_in_this_method": false, "net_moment_μB_per_formula_unit": 0.91, "magnetisation_T": 0.043, "site_moments_μB": {"La1": 0.04, "La2": 0.16, "Ag1": 0.03}, "spin_polarisation_at_fermi_level_percent": 32, "list_of_orders": [{"order": "parallel spins", "energy_meV_per_magnetic_atom": 0}, {"order": "spins opposed in all of the La2–La2 pairs at 7.27 Å", "energy_meV_per_magnetic_atom": 0.5}, {"order": "no moments", "energy_meV_per_magnetic_atom": 10.1}]}, "structure": {"cell": {"a": 10.675, "b": 5.149, "c": 9.436, "beta": 106.27}, "sites": [["La", "4i", 0.0669, 0, 0.3556], ["La", "4i", 0.3606, 0, 0.1019], ["Ag", "2a", 0, 0, 0], ["Ag", "4i", 0.3668, 0, 0.4369], ["In", "4i", 0.2661, 0, 0.7265]], "relaxed_in": "r²SCAN", "starting_structure": "a calculated one from the Alexandria database"}, "ground_state": {"method": "r²SCAN", "program": "dft", "energy_above_hull_meV_per_atom": 41}, "notes_on_the_results": {"notes": ["By their coarse meshes of k-points, the list's energies can be several meV off.", "The magnetic order is undecided, since the lowest states are too close to rank with confidence. One of them has opposed spins and no net moment, and the values are for another. DFT often gives a metal weak moments that the real one lacks, so this one's may not be real.", "No state is clearly lower than this one, of those found from 13 collinear starts. The list's distances and energies, per magnetic atom, are from rougher runs with fewer k-points, on the structure relaxed from parallel spins. One rougher run, whose opposed spins are slight within the atomic spheres, ended 1.4 meV per magnetic atom above parallel spins, and isn't counted among the other states. The atoms that count as magnetic here are half of the La."]}}